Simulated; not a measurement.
{"formula": "Ba3GeO4", "space_group": "Pmn2_1", "property": "point defect", "of": {"defect": "O vacancy", "site_is_one_of": [["O", "2a", 0, 0.3963, 0.4919], ["O", "2a", 0, 0.7602, 0.8564], ["O", "4b", 0.2301, 0.2546, 0.0121]]}, "method": {"name": "r²SCAN supercell at one k-point, searched from several starting structures in PBEsol, corrected for its size, and set against HSE06's band edges", "program": "VASP 6.6.1, with our DFT code for the band edges and the permittivity, and pydefect 0.10.1 for the correction", "known_error": "Seven anion vacancies' levels were 0.6 eV from measured ones on average; formation energies were 0.5 eV off for Schottky and Frenkel pairs, nearly all in halides, and a like calculation of neutral oxygen vacancies was 0.8 eV off."}, "notes": ["The remaining notes are on the crystal's structure and ground state.", "The gap in r²SCAN is typically 20 to 30% too narrow, by our tests."], "caution": "Some of these results are doubtful; see the notes after them.", "structure": {"cell": {"a": 11.171, "b": 5.403, "c": 5.411}, "sites": [["Ba", "2a", 0, 0.2522, 0], ["Ba", "4b", 0.2497, 0.2504, 0.5035], ["Ge", "2a", 0, 0.7278, 0.5251], ["O", "2a", 0, 0.3963, 0.4919], ["O", "2a", 0, 0.7602, 0.8564], ["O", "4b", 0.2301, 0.2546, 0.0121]], "relaxed_in": "r²SCAN", "starting_structure": "a calculated one from the Alexandria database"}, "values": {"stable_charges": null, "transition_levels": null, "formation_energy_with_fermi_level_at_valence_band_top_eV": null, "formation_energy_with_fermi_level_in_mid_gap_eV": null}, "ground_state": {"method": "r²SCAN", "program": "our DFT code", "energy_above_hull_meV_per_atom": 127, "magnetic_order": "none"}, "notes_on_the_results": {"notes": ["By its imaginary polar vibration the perfect crystal would distort at 0 K, and these numbers are for the undistorted form.", "Charges from +2 to −2 were calculated, in a supercell of 64 atoms whose images lie 10.8 Å apart. There, at one mean-value k-point, away from Γ, VASP relaxed nine defect structures with PBEsol, and then, with r²SCAN, the best at each charge that the defect held. A relaxation stops, often at its first step in the second functional, once it is predicted to gain under 4 meV more in the first or 8 meV in the second, and that gain is counted. One that runs out of steps may have up to 50 meV left. The size correction (after Kumagai and Oba) uses a static permittivity taken as 20 to 145 by axis. In our DFT code's perturbation theory with r²SCAN a polar vibration is imaginary, at 42i cm⁻¹, so the crystal has no static permittivity of its own, and that vibration is taken as real and very soft.", "The band edges are HSE06's, by our DFT code, 3.6 eV apart. Aligned by the mean electrostatic potential, HSE06's valence-band top lies 0.46 eV below r²SCAN's, and its conduction-band bottom 0.29 eV above r²SCAN's, whose gap is 2.84 eV with the supercell's settings. Unless it is said below, a deep level stays put while those edges move, so its depth changes by that edge's shift.", "The defect's levels aren't settled, since at a charge of +2, +1, −1 and −2 the whole cell rearranged. Started from the same rearrangement, the perfect supercell falls by 1.94 eV in PBEsol, so at the search's rough settings the crystal itself isn't stable.", "The study goes on without counting those runs of the defect, so none of the numbers below is settled. That leaves no calculated state at a charge of +2, +1, −1 and −2, though one there may be stable. It may lie far lower, so any formation energy below may be far too high, and any charge beyond those that were calculated is a guess. The states that are counted give no level in the gap.", "At a charge of 0, its nearest Ge (at first 1.80 Å away) moves about 0.05 Å inwards.", "Formation energy, not settled: 1.07 eV with the Fermi level in mid-gap (1.07 eV at the valence-band top and 1.07 eV at the conduction-band bottom), under the conditions of growth that favour the defect most, with a chemical potential, counted from the element at 0 K, of −3.96 eV for O, in equilibrium with solid BaGe₂ from the Materials Project, solid BaO from the Materials Project and solid Ba₃GeO₅ from the Materials Project. These energies put the crystal 127 meV per atom above its competing phases of other formulas, so it is taken as level with them, which narrows the chemical potentials' range or fixes them.", "At a charge of +2, +1, −1 and −2 at least one starting structure didn't settle, or rearranged the whole cell, and is left out. It didn't settle on every site, so a lower one may have been missed.", "These further numbers aren't settled. States at a charge of +2, +1, −1 and −2 aren't counted, since the whole cell rearranged. If they are counted, then by r²SCAN's own states, at +2, +1, 0, −1 and −2, (+2/+1) lies 1.61 eV above the valence-band top, (+1/−1) lies 1.25 eV below the conduction-band bottom and (−1/−2) lies 0.70 eV below the conduction-band bottom. A rearranged cell's energy may include the 1.94 eV that the perfect supercell gains too. The formation energy in mid-gap is then −1.38 eV, under the conditions of growth that favour the defect most."]}, "run_times": {"this_property": ["Our DFT code, r²SCAN single point (16 atoms, 36 k-points): 12 s on 4 vCPUs (Intel Xeon Platinum 8488C).", "Our DFT code, HSE06 single point with band energies (16 atoms, 36 k-points, bands at 1 k-point): 1.8 min on 16 vCPUs (Intel Xeon).", "Our DFT code, r²SCAN single point with band energies (16 atoms, 64 k-points, bands at 4 k-points): 41 s on 4 vCPUs (AMD EPYC 7R43).", "Our DFT code, r²SCAN DFPT Γ-point phonons, permittivity and Born charges with their ground state (16 atoms, 48 k-points, further k-points of its own for the field's response): 40 s on 16 vCPUs (AMD EPYC).", "pydefect, finite-size charge corrections, 15 runs: 2 to 4 s each on 4 vCPUs (Intel Xeon), summing to 32 s.", "Its runs, timed or not, include those on the perfect crystal, and any on an element, but not those behind its hull of competing phases."]}}